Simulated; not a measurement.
{"formula": "Rh2S3", "space_group": "Pbcn", "property": "effective masses", "method": {"name": "r²SCAN without spin–orbit coupling or phonons, as the bare bands' conductivity masses, averaged over each edge's carriers at 300 K", "program": "The DFT code and BoltzTraP2 26.3.1", "known_error": "We have no test on the edges of a gap that may lie between d levels, whose masses depend strongly on the functional."}, "notes": ["A carrier's mass is the harmonic mean over directions.", "The distance to the next band is the least at one k-point, among the states within 0.1 eV of the edge."], "caution": "Some of these results are doubtful; see the notes after them.", "structure": {"cell": {"a": 8.513, "b": 6.005, "c": 6.163}, "sites": [["Rh", "8d", 0.1064, 0.2487, 0.0327], ["S", "4c", 0, 0.548, 0.25], ["S", "8d", 0.1515, 0.1092, 0.3935]], "relaxed_in": "r²SCAN", "starting_structure": "a measured one from the Crystallography Open Database"}, "values": {"electron_mass_mₑ": 1.3, "electron_masses_by_direction_mₑ": {"along a": 0.82, "along c": 1.1, "along b": 4.1}, "electron_density_of_states_mass_mₑ": 2.0, "effective_density_of_conduction_states_at_300_K_per_cm3": 7.3e+19, "conduction_bottom_at": "Γ", "distance_to_the_next_conduction_band_eV": 0.01, "hole_mass_mₑ": 0.78, "hole_masses_by_direction_mₑ": {"along c": 0.45, "along b": 0.93, "along a": 1.8}, "hole_density_of_states_mass_mₑ": 0.84, "effective_density_of_valence_states_at_300_K_per_cm3": 1.9e+19, "valence_top_at": "Γ", "distance_to_the_next_valence_band_eV": 0.11}, "ground_state": {"method": "r²SCAN", "program": "dft", "energy_above_hull_meV_per_atom": 0, "magnetic_order": "none"}, "notes_on_the_results": {"notes": ["The gap of these bands, 0.46 eV, is well under HSE06's with spin–orbit coupling, 1.14, but HSE06 can overstate the gaps of such compounds, so either may be the nearer.", "The remaining notes are on the crystal's structure and ground state.", "In r²SCAN, a gap as narrow as this crystal's is often half the real one, or less."]}, "run_times": {"this_property": ["r²SCAN single point with band energies, 6 runs (20 atoms, 72 k-points): from 9 s (bands at 42 k-points) to 33 s (bands at 320 k-points) on 16 vCPUs (AMD EPYC), summing to 2.2 min.", "r²SCAN single point with band energies (20 atoms, 72 k-points, bands at 1 k-point): 14 s on 4 vCPUs (AMD EPYC).", "BoltzTraP2, band interpolation and Boltzmann transport (20 atoms, 6 bands, 520 irreducible k-points): 17 s on 4 vCPUs (AMD EPYC).", "Together these used 37 vCPU-minutes."]}}